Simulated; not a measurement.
{"formula": "Ba2InTaO6", "space_group": "Fm-3m", "property": "Seebeck coefficient against doping and temperature", "of": {"carriers": "holes"}, "method": {"name": "Boltzmann equation at a constant relaxation time, on HSE06's bands with spin–orbit coupling, as our own script fitted them to its levels and r²SCAN's", "program": "The DFT code and BoltzTraP2 26.3.1"}, "notes": ["BoltzTraP2 interpolated the bands from 83 k-points that symmetry leaves distinct, and misses further points near the edges by about 1 meV.", "Each mass is that of one parabolic band with as many holes and the same conductivity or Seebeck coefficient.", "While one sign of carrier conducts, the coefficient depends on how the relaxation time changes with energy, and not on its length. The second set of values has scattering in proportion to the density of states, which in doped crystals missed measurements by more, nearly always falling short, and sometimes had the wrong sign.", "Doping only moves the Fermi level in the static crystal's bands, which is crude at 10²¹ per cm³. Phonon drag and polarons are left out, and whether the crystal can be so doped or so heated isn't calculated.", "The remaining notes are on the crystal's structure and ground state.", "In a wide-gap oxide of Ti, V, Nb, Ta, Mo or W, the gap in r²SCAN is typically 0 to 15% below the measured edge of absorption, by our tests."], "caution": "Some of these results are doubtful; see the notes after them.", "structure": {"cell": {"a": 8.305}, "sites": [["Ba", "8c", 0.25, 0.25, 0.25], ["In", "4a", 0, 0, 0], ["Ta", "4b", 0.5, 0.5, 0.5], ["O", "24e", 0.2604, 0, 0]], "relaxed_in": "r²SCAN", "starting_structure": "a calculated one from the Materials Project"}, "values": {"net_doping_per_cm3": [1e+18, 1e+19, 1e+20, 1e+21], "seebeck_coefficient_microvolt_per_K": {"300 K": [750, 552, 355, 172], "600 K": [835, 636, 438, 244], "900 K": [874, 676, 478, 280]}, "seebeck_coefficient_with_scattering_by_density_of_states_microvolt_per_K": {"300 K": [677, 479, 287, 124], "600 K": [784, 585, 388, 200], "900 K": [837, 638, 441, 247]}, "conductivity_over_relaxation_time_1e18_per_ohm_m_s": {"300 K": [0.014, 0.14, 1.4, 14], "600 K": [0.013, 0.13, 1.3, 12], "900 K": [0.011, 0.11, 1.1, 11]}, "fermi_level_below_the_valence_band_top_eV": {"300 K": [-0.15, -0.09, -0.03, 0.04], "600 K": [-0.37, -0.25, -0.13, 0.0], "900 K": [-0.61, -0.43, -0.25, -0.06]}, "conductivity_mass_in_electron_masses": {"300 K": [2.0, 2.0, 2.0, 2.1], "600 K": [2.2, 2.2, 2.2, 2.3], "900 K": [2.5, 2.5, 2.5, 2.5]}, "seebeck_mass_in_electron_masses": {"300 K": [7.3, 7.3, 7.3, 7.5], "600 K": [7.0, 7.0, 7.0, 6.9], "900 K": [6.3, 6.4, 6.3, 6.2]}, "highest_power_factor_over_relaxation_time_1e10_W_per_m_K2_s": {"300 K": 40, "600 K": 74, "900 K": 88}, "doping_at_that_power_factor_per_cm3": {"300 K": 1e+21, "600 K": 1e+21, "900 K": 1e+21}, "seebeck_coefficient_at_that_power_factor_microvolt_per_K": {"300 K": 172, "600 K": 244, "900 K": 280}, "gap_of_these_bands_eV": 5.84}, "ground_state": {"method": "r²SCAN", "program": "dft", "energy_above_hull_meV_per_atom": 0, "magnetic_order": "none"}, "notes_on_the_results": {"notes": ["The bands are r²SCAN's, corrected by a fit to HSE06's own levels at 52 k-points. Near the edges the fit misses a point that is left out of it by about 4 meV, on average.", "The bands have a gap of 5.84 eV, against a gap of 4.75 eV in r²SCAN with spin–orbit coupling.", "Within 0.3 eV of their top, the valence bands have maxima at Γ (one valley, shared by 2 bands), at Γ (one valley, 0.02 eV lower), at L (4 valleys, 0.09 eV lower) and at L (4 valleys, 0.23 eV lower). Valleys with a barrier of under 15 meV between them count as one.", "The highest power factor is sought among the dopings of 10¹⁷ to 10²¹ per cm³ that give the coefficient the carriers' own sign, and leave the Fermi level within 0.5 eV of the gap. At 300, 600 and 900 K it is still rising at one of those limits."], "on_the_method": {"known_error": "In our only tests with gaps over 1 eV in r²SCAN, on three oxides and TiCoSb, whose gaps reach 2.2 eV, it fell short of all 14 measured coefficients, typically by a third."}}, "run_times": {"this_property": ["r²SCAN+SOC single point with band energies, 3 runs (10 atoms, 4×4×4 k-mesh): from 12 s (bands at 4 k-points) to 23 s (bands at 20 k-points) on 4 vCPUs (AMD EPYC), summing to 47 s.", "r²SCAN+SOC single point with band energies (10 atoms, 4×4×4 k-mesh, bands at 77 k-points): 13 s on 16 vCPUs (AMD EPYC).", "Gaussian-process model of a hybrid's correction to the bands, 3 runs: 1 to 2 s each on 4 vCPUs (Intel Xeon), summing to 4 s.", "HSE06+SOC single point with band energies, 2 runs (10 atoms, 3×3×3 k-mesh, light settings): 59 s (bands at 20 k-points) and 2.6 min (bands at 28 k-points) on 16 vCPUs (AMD EPYC).", "BoltzTraP2, band interpolation and Boltzmann transport (10 atoms, 15 bands, 83 irreducible k-points): 9 s on 4 vCPUs (Intel Xeon).", "BoltzTraP2, band interpolation and search for valleys (10 atoms, 15 bands, 83 irreducible k-points): 4 s on 4 vCPUs (Intel Xeon).", "Together these used 65 vCPU-minutes."]}}